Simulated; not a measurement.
{"molecule": "MoMe3", "what": "The cross section and rate for the ionisation of trimethylmolybdenum by electrons, with its polarisability, in the gas", "formula": "C3H9Mo", "ligands": {"Me": "methyl"}, "about": "Each species is calculated as one molecule in vacuum, in its lowest form found. Molecules are chosen to fill series, and some have never been made.", "series": ["The ions of MMe3, in the gas", "The ions of MoX3, in the gas", "The ions of MoCp₃₋ₙMeₙ, in the gas", "The ions of MoMeₙ, in the gas", "The ions of MoMe₃₋ₙFₙ, in the gas", "The ions of MoMe₃₋ₙClₙ, in the gas"], "method": {"structure": "The lowest form found of the neutral, a quartet, from starts that the learned potential OrbMol-v2 proposed. It was relaxed in ωB97X-D3(BJ), in PySCF.", "cross_section": "The binary-encounter-Bethe (BEB) model of Kim and Rudd (Phys. Rev. A 50, 3954), a formula with no fitted constant, on the binding and kinetic energies of Hartree–Fock orbitals from PySCF 2.15.1. Those are in def2-TZVP. The level with the largest share (88%) of the orbital that ωB97X-D3(BJ)'s ion lacks is moved to ωB97M-V's vertical ionisation energy, as is any that lies above that, and the others keep Hartree–Fock's energies, which are often too deep. The rates depend strongly on those levels, so they're rougher than the peak. It's the total over all the ions that a collision gives, but leaves out excitation followed by autoionisation. Orbitals of like energies are listed together. Atoms beyond Ne have that basis uncontracted, and SBKJC core potentials, after Huo and Kim (Chem. Phys. Lett. 319, 576). Ionisation from those cores is left out.", "on_G₀W₀'s_levels": "The same sum, on ωB97X-D3(BJ)'s orbitals in that basis, with their binding energies from PySCF's G₀W₀ (density-fitted, by analytic continuation), and with no level moved. Each estimates a band of the photoelectron spectrum, without spin–orbit coupling, though beyond about 20 eV a real band often breaks up into satellites. Levels that DFT puts deeper than 40 eV only keep DFT's energies, and are marked so. A level's make-up is Löwdin's, in the free atoms' orbitals. Each spin has levels of its own, which only roughly stand for the ion's multiplets.", "dipole_and_polarisability": "ωB97M-V without its VV10 term, in PySCF, with all electrons in x2c-TZVPPall and diffuse functions. The polarisability is the electronic part alone, from the dipole in small static fields."}, "checks_against_measurements": ["On 1 measured peak cross section of a transition metal's compound, BEB on Hartree–Fock's levels is off by 0.30 Å² (2.0%), but that is too few to judge. BEB on G₀W₀'s levels is off by 9.7%.", "The rates, and the cross sections away from the peak, aren't checked.", "On 23 measured first photoelectron bands of transition metals' compounds (mostly closed shells), G₀W₀ is off by a mean of 0.25 eV (2.6%) and at most 0.7 eV, which passes the limit of 5% that was set beforehand. Their deeper levels aren't checked.", "On 16 measured polarisabilities (of hydrides, halides, three metallocenes and OsO4), ωB97M-V is off by a mean of 0.31 Å³ (3.6%), which passes the limit of 6% that was set beforehand, as do its trends. It had no case like this one, so this counts as unchecked."], "vertical_ionisation_energy_eV": {"ωB97M-V": 7.64, "PBE0-D3(BJ)": 7.64, "r²SCAN-D4": 7.59, "B2GP-PLYP-D3(BJ)": 7.62, "CCSD(T)": 7.72}, "Hartree–Fock_orbitals_[binding_eV,kinetic_eV,electrons]": [[9.2, 33.8, 1, "moved to the ionisation energy"], [10.3, 52.9, 2], [10.8, 36.7, 4], [11.2, 29.6, 1], [11.4, 38.4, 1], [14.3, 25.4, 4], [14.6, 24.7, 6], [15.0, 26.7, 2], [24.4, 33.3, 5], [24.8, 32.9, 1], [46.2, 51.3, 1], [47.5, 50.1, 2], [52.7, 49.6, 3], [79.1, 33.2, 1], [83.4, 32.5, 1], [304.4, 435.9, 6]], "BEB_cross_section_Å²": {"8 eV": 0.0429, "10 eV": 0.292, "12 eV": 0.975, "15 eV": 2.55, "20 eV": 6.13, "30 eV": 10.7, "50 eV": 14.1, "70 eV": 14.8, "100 eV": 14.2, "200 eV": 11.2, "500 eV": 6.51, "1000 eV": 3.93}, "its_peak": {"eV": 70, "Å²": 14.8}, "BEB_rate_coefficient_for_Maxwellian_electrons_m³_per_s": {"kT = 2 eV": {"value": 5.6e-16, "with_the_methods'_highest_and_lowest_ionisation_energies": [5.4e-16, 5.7e-16]}, "kT = 3 eV": {"value": 3.8e-15, "with_the_methods'_highest_and_lowest_ionisation_energies": [3.8e-15, 3.9e-15]}, "kT = 5 eV": {"value": 2.3e-14, "with_the_methods'_highest_and_lowest_ionisation_energies": [2.2e-14, 2.3e-14]}, "kT = 10 eV": {"value": 1.1e-13, "with_the_methods'_highest_and_lowest_ionisation_energies": [1.1e-13, 1.1e-13]}}, "on_G₀W₀'s_levels": {"G₀W₀_levels_[binding_eV,kinetic_eV,electrons,make-up]": [[7.8, 39.1, 1, "66% Mo 4d"], [7.9, 52.4, 2, "88% Mo 4d"], [9.8, 37.6, 2, "63% C 2p, 27% Mo 4d"], [10.1, 38.9, 2, "56% C 2p, 34% Mo 4d"], [10.2, 29.7, 1, "75% C 2p"], [10.4, 33.0, 1, "66% C 2p"], [13.5, 26.0, 4, "58% C 2p, 38% H 1s"], [13.8, 25.4, 8, "56% C 2p, 36% H 1s"], [21.4, 34.1, 6, "52% C 2s, 41% H 1s"], [43.2, 50.3, 3, "98% Mo 4p", "DFT's"], [45.6, 49.9, 3, "98% Mo 4p", "DFT's"], [70.6, 33.2, 1, "96% Mo 4s", "DFT's"], [72.5, 33.0, 1, "96% Mo 4s", "DFT's"], [278.7, 435.5, 6, "99% C 1s", "DFT's"]], "BEB_cross_section_Å²": {"8 eV": 0.0359, "10 eV": 0.617, "12 eV": 1.82, "15 eV": 4.05, "20 eV": 8.06, "30 eV": 13.1, "50 eV": 16.7, "70 eV": 17.2, "100 eV": 16.4, "200 eV": 12.7, "500 eV": 7.33, "1000 eV": 4.41}, "its_peak": {"eV": 67, "Å²": 17.2}, "BEB_rate_coefficient_for_Maxwellian_electrons_m³_per_s": {"kT = 2 eV": 9.5e-16, "kT = 3 eV": 5.9e-15, "kT = 5 eV": 3.1e-14, "kT = 10 eV": 1.4e-13}, "agreement": "Its first level, at 7.84 eV, is 2% above ωB97M-V's vertical ionisation energy without its spin–orbit shift. Its peak is 16% above that on Hartree–Fock's levels, and its rate at kT = 3 eV is 54% above theirs."}, "in_ωB97M-V": {"dipole_moment_D": 0.89, "mean_polarisability_Å³": 13.6}, "atoms_in_ωB97X-D3(BJ)_Å": "Mo 0.000 0.000 0.000; C -1.655 -0.810 1.001; H -1.415 -1.161 2.021; H -2.059 -1.668 0.428; H -2.459 -0.052 1.076; C 0.696 1.808 0.804; H -0.144 2.522 0.912; H 1.435 2.265 0.117; H 1.174 1.686 1.793; C 1.510 -1.388 -0.436; H 2.007 -1.786 0.466; H 1.086 -2.241 -1.003; H 2.282 -0.915 -1.076", "run_times": ["ωB97X-D3(BJ) relaxations of a neutral species, with its vibrations, and its single points in four functionals and with spin–orbit coupling, and its ions at that structure, its Hartree–Fock orbitals and its dipole in small fields, in PySCF (13 atoms): 593 s on 4 vCPUs (AMD EPYC).", "ωB97X-D3(BJ) single points of a neutral and its cation, with the neutral's Hartree–Fock orbitals and G0W0 levels, in PySCF (13 atoms): 71 s on 4 vCPUs (Intel Xeon)."]}